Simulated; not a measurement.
{"property": "adsorption energy", "adsorbate": "H", "adsorbate_name": "hydrogen atom", "adsorbate_formula": "H", "surface": "bare rutile GeO₂(110)", "series": ["Adsorption of single atoms on bare rutile GeO₂(110), changing the element", "Adsorption of H on the bare (110) faces of rutile oxides, changing the metal"], "definition": "The energy of the slab with one adsorbate, less those of the relaxed clean slab and the free adsorbate, so that a negative one means binding. It has no zero-point, thermal or spin–orbit term.", "method": "Plane-wave PAW DFT, with a dipole correction and Gaussian smearing of 0.01 eV, extrapolated to none. r²SCAN+rVV10 relaxed the slabs at a cutoff of 570 eV with the Γ point. rev-vdW-DF2, RPBE-D3 and HSE06-D3 are self-consistent single points on those structures, at 510 eV. D3 is the dftd3 library's, with zero damping for RPBE and Becke–Johnson damping for HSE06. The free adsorbate is in a box, at Γ. The DFT code's cutoffs are the middle of a smooth edge, and its single points have its search for lower electronic states. Its runs with the adsorbate are spin-polarised, with the total moment held. This state may have a partly filled band, so it and the clean slab also had single points with a Γ-centred 3×3 mesh, with a free moment, which ended at 0.1 μB. Those raise its energy in r²SCAN+rVV10 by 0.35 eV (12% of the first value), and give the values here. A rise from filling a band belongs to this coverage, and would be smaller for a more dilute adsorbate. The structures were relaxed on the first mesh, from which the levels, moments and other properties come too.", "slab": "The slab was cut from the bulk crystal, with 4 trilayers, of which the lowest 2 are held. Its back is bare and relaxed. Its cell has 96 O and 48 Ge, and one adsorbate on one side, which is 0.93 per nm².", "search": "The learned potential PET-MAD with D3 proposed poses from 64 starts and 8 further moves. DFT took a few steps in 4 trials, and went on to relax 2. The search didn't look for reactions with the surface or for sites beneath it, which may lie lower. Starts were put in contact, so a barrier may lie between the gas and a structure here.", "known_errors": "Against 25 measured energies of small molecules on bare MgO, TiO₂ and ZnO, r²SCAN+rVV10 passed our check. It missed them by 0.12 eV on average (20% of their mean), always binding too strongly, and changes between like cases by 0.08 eV (23%). The other methods' errors in the energies were 9% in rev-vdW-DF2, 17% in RPBE-D3, 24% in HSE06-D3 and 19% in ωB97M-V. None of those adsorbates was a radical or a reactive fragment, so this case counts as unchecked. In 76 adsorptions of molecules on silicon and, less often, its oxide and nitride, mostly weak ones, the mean differences from our values corrected to CCSD(T) were 8% (0.05 eV) for r²SCAN+rVV10, 10% for rev-vdW-DF2, 12% for ωB97M-V, 15% for RPBE-D3 and 17% for HSE06-D3. In 70 random cases, two searches that were at least as thorough as this one differed by over 0.05 eV in five (by up to 1.2 eV, or about 50%), and in a sixth only one of them found a minimum with the molecule whole. So a lower structure is missed in a few per cent or more. In 25 cases, 1.3 to 2 times the area moved the energy by 0.02 eV on average (1%), and 0.19 at most. In 27 cases on nine crystalline faces, a slab half as thick again moved it by 0.01 eV on average (1%) and 0.08 at most, but on rutile TiO₂(110) the thickness moved it by up to 0.3 eV (12%).", "notes": ["Binding on this face changes with the number of layers. On the bare slab, split water is bound about 0.1 eV (7%) more weakly than with five or six."], "doubts": ["Some of these results are doubtful; see the notes after them."], "adsorption_energy_eV": {"r²SCAN+rVV10": -2.6, "rev-vdW-DF2": -2.97, "RPBE-D3": -2.7, "HSE06-D3": null}, "why_null": {"HSE06-D3": "It was run only on the first mesh, which is too coarse for this state."}, "agreement": "The 3 functionals agree on the sign. They span 0.37 eV, or 14% of r²SCAN+rVV10's value.", "the_same_from_half_of_H2_eV": {"r²SCAN+rVV10": -0.26, "rev-vdW-DF2": -0.54, "RPBE-D3": -0.42, "HSE06-D3": null}, "energy_from_the_free_adsorbate_on_the_first_mesh_which_is_too_coarse_eV": {"r²SCAN+rVV10": -2.95, "rev-vdW-DF2": -3.32, "RPBE-D3": -3.05, "HSE06-D3": -2.73}, "in_r²SCAN+rVV10": {"geometry": {"about": "A bond here is a distance within 0.4 Å of the sum of two covalent radii, or 0.3 Å with H.", "binding": "It is bonded to 1 O of the surface.", "bonds_to_the_surface": {"adsorbate H to surface O (which had bonds to 2 Ge)": {"ang": [0.96], "bond_index_ICOBI": [0.79]}}, "height_of_its_lowest_H_over_the_outermost_O_ang": 0.81, "largest_move_in_the_slab_but_for_H_ang": {"Ge": 0.13}, "shortest_distance_to_its_periodic_images_ang": 10.62}, "parts_of_the_energy_on_the_first_mesh_eV": {"straining_the_slab": 0.92, "joining_the_two_in_those_shapes": -3.87}, "rVV10's_term_within_the_whole_eV": -0.04, "bader_charges_e": {"net_on_the_adsorbate's_atoms": 0.62, "at_its_closest_bonds_before_and_after": {"surface O (which had bonds to 2 Ge)": [-1.23, -1.24]}}, "shift_of_the_vacuum_level_on_adsorption_eV": -0.97, "moments_muB": {"free_adsorbate": 1.0, "clean_slab": 0.0, "slab_with_the_adsorbate": 1.0, "of_which_on_the_adsorbate_by_hirshfeld": 0.0, "largest_on_an_atom_of_the_slab": {"Ge": 0.05}}, "vibrations": {"about": "Harmonic and unscaled. The slab is fixed. Modes against the surface are rough, and those under 100 cm⁻¹ aren't listed.", "adsorbed_per_cm": [3688, 846, 403], "change_of_zero_point_energy_on_adsorption_eV": 0.31}, "structure": {"about": "In Å, from the slab's nearest atom, with z along the outward normal.", "cell_ang": [[10.619, 0.0, 0.0], [3.333, 10.083, 0.0], [0.0, 0.0, 29.0]], "adsorbate": ["H -0.32 0.44 0.79"], "nearest_atoms_of_the_slab": ["O 0.00 0.00 0.00", "Ge 1.19 0.94 -1.21", "Ge -1.27 -0.83 -1.21", "O -0.02 2.45 -1.16", "O -2.32 0.79 -1.16", "O 2.28 1.73 -0.04", "O -2.36 -1.62 -0.04", "O -0.04 0.06 -2.41", "O 2.24 -0.67 -1.20", "O -0.07 -2.34 -1.20", "Ge -1.87 2.59 -1.49"]}}, "orbital_levels_from_the_vacuum_eV": {"about": "A thin slab's edges differ from a thick crystal's, and may be those of either face. An empty level within 1.2 eV of the vacuum is left out.", "r²SCAN+rVV10": {"clean_slab_over_the_whole_zone": {"highest_filled": -8.26, "lowest_empty": -5.97}, "free_adsorbate": {"highest_filled": -7.98}, "with_the_adsorbate_on_the_mesh": {"highest_filled": -5.35, "lowest_empty": -5.26, "shares_of_those_on_the_adsorbate": [0.01, 0.0]}}, "HSE06": {"clean_slab_over_the_whole_zone": {"highest_filled": -9.12, "lowest_empty": -5.63}, "free_adsorbate": {"highest_filled": -8.71}, "with_the_adsorbate_on_the_mesh": {"highest_filled": -5.21, "lowest_empty": -4.95, "shares_of_those_on_the_adsorbate": [0.01, 0.0]}}}, "notes_on_the_results": {"doubts": ["In HSE06, the DFT code gave the warning gap_may_close for the slab with the adsorbate.", "Its unpaired spin is spread over the slab in r²SCAN+rVV10. A self-trapped state, which could be lower, above all in a hybrid, wasn't searched for.", "With the adsorbate the slab has little or no gap in r²SCAN+rVV10, so the energy may depend more than usual on the cell, the mesh and the functional."]}, "runs_below": "They are those on the slab with its adsorbate, and any that ran out of memory. The references' had like inputs, and are left out with their warnings. The first steps were stopped after six on purpose, which the DFT code can call a failure.", "run_times": ["search for poses with the learned potential PET-MAD-S 1.6.0 and D3 (145 atoms): 396 s on 16 vCPUs (AMD EPYC).", "r²SCAN+rVV10 first steps from several poses in the DFT code (145 atoms): 467 s on 8 vCPUs (AMD EPYC).", "r²SCAN+rVV10 relaxation (145 atoms): 183 s on 8 vCPUs (AMD EPYC).", "r²SCAN+rVV10 forces at displaced structures, for vibrations, in the DFT code (145 atoms): 347 s on 8 vCPUs (AMD EPYC).", "r²SCAN+rVV10 single point (145 atoms): 322 s on 8 vCPUs (AMD EPYC).", "rev-vdW-DF2 and RPBE single points (145 atoms): 225 s on 8 vCPUs (AMD EPYC).", "HSE06 single point (145 atoms): 20 s on one H200.", "r²SCAN+rVV10 single point (145 atoms): 283 s on 32 vCPUs (AMD EPYC).", "rev-vdW-DF2 single point (145 atoms): 458 s on 32 vCPUs (AMD EPYC).", "RPBE single point (145 atoms): 324 s on 32 vCPUs (AMD EPYC)."]}